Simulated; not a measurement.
{"formula": "CsBr", "space_group": "Fm-3m", "property": "infrared spectrum", "method": {"name": "r²SCAN+rVV10, from the harmonic vibrations at Γ and the Born charges, with the response to a field in r²SCAN", "program": "dft", "known_error": "In our tests of r²SCAN on 200 measured infrared and Raman lines of 41 crystals, half of the frequencies were within 1.6% and nine in ten within 7%, soft ones worst, but no intensity was compared with a measurement."}, "notes": ["By symmetry, the optical modes are T1u, seen in infrared spectra alone.", "The lines are at their harmonic, transverse frequencies. Stability away from Γ wasn't calculated. Intensities are areas, averaged over directions and for a mole of the formula as it's written. A relative one has the largest as 100. Only the main shares of the kinetic energy are given.", "The remaining notes are on the crystal's structure and ground state.", "The gap of a halide in r²SCAN+rVV10 is typically 25 to 35% too narrow, by our tests."], "structure": {"cell": {"a": 7.223}, "sites": [["Cs", "4a", 0, 0, 0], ["Br", "4b", 0.5, 0.5, 0.5]], "relaxed_in": "r²SCAN+rVV10", "starting_structure": "a calculated one from the Materials Project"}, "values": {"infrared_active_lines": 1, "strongest_line_cm-1": 81, "its_intensity_km_per_mol": 86.2, "total_intensity_km_per_mol": 86.2, "highest_polar_longitudinal_frequency_cm-1": 113, "lines": [{"frequency_cm-1": 81, "symmetry": "T1u", "relative_intensity": 100, "raman_active": false, "kinetic_energy": "Br 62%, Cs 38%"}]}, "measured": ["Measured on CsBr (CsCl type, Pm-3m): zone-centre LO phonon 113 cm⁻¹.", "Measured on CsBr (Pm-3m): zone-centre LO phonon 112 cm⁻¹ (infrared reflectivity oscillator fit)."], "ground_state": {"method": "r²SCAN+rVV10", "program": "dft", "energy_above_hull_meV_per_atom": 42, "magnetic_order": "none"}, "notes_on_the_results": {"notes": ["The Born charges, as means over directions and each element's atoms, are 1.21 for Cs and −1.21 for Br. A flat surface's strongest phonon polariton, at which the permittivity is −1, lies at 105 cm⁻¹.", "The remaining notes are on the crystal's structure and ground state.", "The crystal lies 42 meV per atom above another structure of this formula, a measured one (COD 9008788) in space group Pm-3m."]}, "run_times": {"this_property": ["r²SCAN+rVV10 finite-difference Γ-point phonons with their ground state (2 atoms, 5×5×5 k-mesh): 13 s on 4 vCPUs (Intel Xeon).", "r²SCAN DFPT permittivity and Born charges with their ground state (2 atoms, 5×5×5 k-mesh, further k-points of its own for the field's response): 14 s on 4 vCPUs (Intel Xeon).", "Together these used 1.8 vCPU-minutes."]}}